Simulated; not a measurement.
{"formula": "SrPtGa", "space_group": "P6_3/mmc", "property": "optical response and colour of a metal", "method": {"name": "r²SCAN", "program": "dft", "known_error": "In our tests on 21 metals, its reflectance near 633 nm missed the measured one by 4 percentage points in the median, but by 19 to 28 in copper, TiN and AuAl₂, and in an earlier test by 38 in VN."}, "notes": ["The spectrum is that of independent particles, without local fields or spin–orbit coupling. The free electrons' damping isn't calculated, but taken as 0.1 eV. The transitions between bands are smeared by 0.1 eV, and their lifetimes, which would smooth peaks and dips, are left out.", "A reflectance is a flat surface's at normal incidence, and the colour is that of its mirror reflection in daylight. They and ε are means over polarisations. The film is free-standing and has that mean ε, and the sunlight is AM1.5G. The sphere is far smaller than the wavelength, and a value for a range is a mean over photon energy. The dip is the lowest clear local minimum from 390 to 750 nm, and its place is only rough.", "The lowest plasmon is taken as the first energy at which ε₁ rises through zero with an ε₂ under 2, or under 5 if that zero is sharp. The strongest peak of energy loss can lie far higher. Over 8 eV ε₁ often grazes zero, so the plasmon can be many eV wide, and another zero could have counted. Its energy hasn't been tested against measurement."], "caution": "The crystal's structure or ground state is in some doubt; see the notes after the results.", "structure": {"cell": {"a": 4.323, "c": 8.943}, "sites": [["Sr", "2a", 0, 0, 0], ["Pt", "2c", "1/3", "2/3", 0.25], ["Ga", "2d", "1/3", "2/3", 0.75]], "relaxed_in": "r²SCAN", "starting_structure": "a calculated one from the Alexandria database"}, "values": {"unscreened_plasma_energy_of_free_electrons_eV": 5.53, "least_unscreened_plasma_energy_over_polarisations_eV": 4.06, "polarisation_of_plasmon_and_onset": "across c", "lowest_plasmon_eV": 11.59, "interband_onset_eV": null, "reflectance_percent": {"450 nm": 54, "550 nm": 54, "633 nm": 47, "650 nm": 47}, "permittivity_at_633_nm": {"ε1": -6.4, "ε2": 11}, "dip_in_reflectance": {"wavelength_nm": 400, "reflectance_percent": 33}, "interband_ε2": {"0.5 eV": 58, "0.75 eV": 17, "1 eV": 7.2, "1.25 eV": 4.6, "1.5 eV": 8.4, "2 eV": 11, "3 eV": 4.7, "5 eV": 3.5}, "plasmonic_quality_−ε1/ε2_at_633_nm": 0.56, "colour_CIELAB": {"L*": 78, "a*": -6, "b*": 0, "C*": 6}, "sunlight_absorbed_by_an_opaque_piece_percent": 37, "daylight_through_a_10_nm_film_percent": 43, "width_of_hyperbolic_range_eV": 0.74, "absorption_of_a_small_sphere_in_water_um2_per_um3": {"400 to 700 nm": 27, "700 to 1350 nm": 13}, "mean_interband_ε2_from_800_to_2500_nm": 14}, "ground_state": {"method": "r²SCAN", "program": "dft", "energy_above_hull_meV_per_atom": 22, "magnetic_order": "none"}, "notes_on_the_results": {"notes": ["The free electrons' plasma energy is 5.53 eV (6.1 across c and 4.1 along c). The plasmon is given for light polarised across c, where the crystal conducts best. That polarisation's ε₁ first rises through zero at 6.85 eV, but with an ε₂ of 2.1 that is too damped to count as a plasmon. With such a loss a zero counts only if its width is under a fifth of its energy, and this one's width is 1.96 eV. The lowest zero that is sharp, or has little loss, is the plasmon at 11.59 eV. By axis, the lowest plasmons are: none under 8 eV (a zero at 6.85 eV is too damped) across c and 1.79 eV along c.", "Up to 8 eV, the mean ε₂ of the transitions between bands has local peaks of 15 at 1.7 eV and 7.5 at 3.5 eV. For light polarised across c, the ε₂ of the transitions between bands is already over 1 at 0.3 eV, the lowest energy that is looked at, so no onset is given. A clear window, in which it stays under 1 just above the plasmon, is looked for only where the plasmon lies under 5 eV.", "At 633 nm, by axis, ε is −10 + 16i across c and 1.7 + 1.8i along c. Depending on the polarisation, it reflects 66% across c and 9% along c, a contrast of 57 points.", "Between 0.5 and 5 eV, a small sphere of it in water absorbs with its most prominent peak at 2.88 eV, where its cross-section for each volume is 69 μm² per μm³ and ε is −3.7 + 3.1i for the polarisation that absorbs most. By 5 eV that cross-section has risen further, to 95. The sphere's plasmon needs ε₁ near −3.5 and a small ε₂.", "From 2.16 eV to 2.90 eV the crystal is hyperbolic: ε₁ is negative for one polarisation and positive for another, and in both larger in size than ε₂. The loss matters least at 2.41 eV, where ε is −11 + 7.2i across c and 5.4 + 3.6i along c. Its lower end is set by the negative ε₁, and just beyond it ε is −13 + 13i across c. Its upper end is set by the negative ε₁, and just beyond it ε is −3.2 + 3.2i across c.", "The remaining notes are on the crystal's structure and ground state.", "The crystal lies 22 meV per atom above another structure of this formula, one from Alexandria in space group P2_13."]}, "run_times": {"this_property": ["r²SCAN single point with independent-particle optics (6 atoms, 500 k-points, 104 bands, k·p interpolation between the k-points): 61 s on 4 vCPUs (AMD EPYC)."]}}